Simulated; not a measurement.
{"formula": "ZnMnCr2F8", "space_group": "C2/m", "property": "band gap", "method": {"name": "HSE06, without phonons or spin–orbit coupling", "program": "dft", "known_error": "In our tests on 44 magnetic insulators of 3d metals, HSE06 missed the measured gap, mostly an edge of absorption, by 0.7 eV on average, and was usually too wide."}, "notes": ["The least direct gap is taken within one spin.", "HSE06's band edges were sought on its k-mesh, at points where the ground state's bands lie at or near their edges, and where its own levels pointed to a narrower gap. So a place that symmetry doesn't fix is usually taken from those bands, and is only rough.", "Excitations within a partly filled d shell can absorb light far below this gap.", "Coordinates of k are in the reciprocal axes of the conventional cell.", "The remaining notes are on the crystal's structure and ground state.", "r²SCAN+U can choose the wrong magnetic order, or give one to a crystal that really has none."], "caution": "The crystal's structure or ground state is in some doubt; see the notes after the results.", "values": {"band_gap_eV": 3.25, "gap_type": "between opposite spins", "valence_top_at": "near k = (0.44, 0.5, −0.28)", "conduction_bottom_at": "Γ", "least_direct_gap_eV": 3.34, "least_direct_gap_at": "Γ", "sizes_of_the_largest_moments_within_atomic_spheres_μB": {"Mn": 4.22, "Cr": 3.13}}, "structure": {"cell": {"a": 6.852, "b": 6.616, "c": 6.707, "beta": 94.84}, "sites": [["Zn", "2a", 0, 0, 0], ["Mn", "2c", 0, 0, 0.5], ["Cr", "4i", 0.4958, 0, 0.2455], ["F", "4i", 0.2893, 0, 0.0203], ["F", "4i", 0.3018, 0, 0.5256], ["F", "8j", 0.0004, 0.1976, 0.2418]], "relaxed_in": "r²SCAN+U (U = 1.7 eV on Mn and 1 eV on Cr)", "starting_structure": "a calculated one from the Alexandria database"}, "ground_state": {"method": "r²SCAN+U", "program": "dft", "energy_above_hull_meV_per_atom": 45, "band_gap_eV": 1.89, "magnetic_order": "ferrimagnetic", "kind_of_order_is_decided_in_this_method": false}, "notes_on_the_results": {"notes": ["The valence top is in the majority spin, and the conduction bottom in the other.", "The remaining notes are on the crystal's structure and ground state.", "The magnetic order is undecided, since the lowest states are too close to rank with confidence.", "The gap depends on the order: in r²SCAN+U and on the same k-points, another state, with opposed spins and no net moment, has a gap that is 0.06 eV wider."]}, "run_times": {"this_property": ["HSE06 single point with band energies (12 atoms, 48 k-points, bands at 7 k-points, spin-polarised): 27 s on 16 vCPUs (AMD EPYC)."]}}